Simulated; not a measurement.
{"formula": "Sc4MgCo", "space_group": "F-43m", "property": "a calculation that gave no result", "of": {"calculation": "magnetocrystalline anisotropy", "settings": {"functional": "r2SCAN", "self-consistent": false}}, "method": {"name": "magnetocrystalline anisotropy, for the crystal as relaxed in r²SCAN", "program": "dft"}, "notes": ["The remaining notes are on the crystal's structure and ground state.", "r²SCAN puts the magnetic metals Cr, Fe and Co too low in energy beside many of their compounds, so one that has been made can seem unstable, most of all where that element is among its competing phases."], "caution": "The crystal's structure or ground state is in some doubt; see the notes after the results.", "structure": {"cell": {"a": 12.693}, "sites": [["Sc", "16e", 0.0935, 0.0935, 0.0935], ["Sc", "24f", 0.3116, 0, 0], ["Sc", "24g", 0.5639, 0.25, 0.25], ["Mg", "16e", 0.3309, 0.3309, 0.3309], ["Co", "16e", 0.8898, 0.8898, 0.8898]], "relaxed_in": "r²SCAN", "starting_structure": "a calculated one from the Alexandria database"}, "ground_state": {"method": "r²SCAN", "program": "dft", "energy_above_hull_meV_per_atom": 78, "magnetic_order": "ferrimagnetic", "kind_of_order_is_decided_in_this_method": false}, "notes_on_the_results": {"notes": ["The anisotropy is not settled, since the spins' response to spin–orbit coupling could not be solved.", "The remaining notes are on the crystal's structure and ground state.", "The magnetic order is undecided, since the lowest states are too close to rank with confidence. DFT often gives a metal weak moments that the real one lacks, so this one's may not be real."]}, "run_times": {"this_calculation": ["r²SCAN single point with force-theorem magnetic anisotropy, stopped by an error (24 atoms, 5×5×5 k-mesh, spin-polarised): 74 s on 16 vCPUs (AMD EPYC)."]}}